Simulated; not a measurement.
{"material": "Y(0001) on HfC(001) (rock salt structure)", "family": "metal films on conducting carbides and nitrides", "design": {"metal": "Y(0001)", "substrate": "HfC(001)"}, "interface": "Y(0001) on HfC(001) (rock salt structure)", "metal_structure": "hcp", "model": "A clean film on a clean face, at 0 K. It is strained to a common cell with at least six of its atoms to a layer, and never to a smaller one or a multiple of that, even where the two lattices match, so it usually meets the face at many different sites. The work of adhesion is the work to part them, or twice the metal's surface energy if that is less. The contact angle follows from it by the Young–Dupré equation.", "method": "r²SCAN+rVV10 with PAW at 450 eV, in the DFT code. The learned potential PET-MAD searched for the face's reconstruction and the film's placing, and DFT relaxed the lowest that it found, with the ceramic's lower half held and the film's outer layers rigid. There is no dipole correction. Each material's crystal and surface energy, and an insulator's band edges, were calculated once beforehand, and aren't among this design's timed runs.", "check_against_measurements": {"summary": "The work of adhesion was compared with published wetting, mostly read at second hand (Samsonov 1980, Xiao 1996, Nicholas 1998, Frage 2002, and others). Nearly all is of liquid drops, whose works were divided by 0.78, the median ratio of the liquids' measured tensions to the calculated surface energies. Only six pairs on these crystals were scored, too few for a verdict. Changes between Ag, Cu, Co and Ni on TiN were 0.89 J/m² off, against 1.68 for predicting none. The one change of substrate was 2.7 J/m² off, against a single doubtful angle for Co on ZrN, so the least change is supported only for a change of metal. On TiN and TiC, Ag, Cu, Co and Sn came out 0.5 to 1.2 J/m² too high. Pairs that reacted in the laboratory or were disputed were left out, though some are allowed here, such as Co on TiC. The angle was not scored, and the height is unchecked. Those six are all on the rock salt structure. Two that were found later, Cu on Mo₂C and Ag on Ti₂SnC, were missed by 0.1 and 0.2 J/m². The second was calculated to wet fully, so its value is just twice silver's surface energy. The other structures are unchecked, as are films of Sb, Bi and compounds.", "properties": {"work of adhesion": {"bar": "missed, with an error in a change of 1.30 J/m² where at most 0.45 was allowed, on 4 independent changes where 8 were needed", "least_change_taken_as_resolved": "1.5 J/m²"}}}, "work_of_adhesion_J_per_m2": 2.42, "work_to_part_J_per_m2": 2.66, "work_to_part_before_sides_relax_J_per_m2": 2.9, "work_to_part_by_PET_MAD_J_per_m2": 2.29, "contact_angle_degrees": 0, "metal_surface_energy_J_per_m2": 1.21, "ceramic_surface_energy_mean_of_both_faces_J_per_m2": 2.18, "first_layer_above_highest_ceramic_atom_angstrom": 2.35, "first_layer_to_nearest_ceramic_atom": {"Y–C": {"least_angstrom": 2.44, "mean_angstrom": 2.53}, "Y–Hf": {"least_angstrom": 3.11, "mean_angstrom": 3.26}}, "area_angstrom2": 107.2, "film_principal_strains": [0.0311, -0.0078], "angle_as_laid_between_film_shortest_in_plane_bond_and_face_shortest_repeat_degrees": 0.0, "k_mesh": [4, 2, 1], "structure_relaxed_by_PET_MAD": {"cell_angstrom": [[-6.548, 0.0, 0.0], [-3.274, -16.37, 0.0], [0.0, 0.0, 29.08]], "elements": ["C", "C", "C", "C", "C", "C", "C", "C", "C", "C", "Hf", "Hf", "Hf", "Hf", "Hf", "Hf", "Hf", "Hf", "Hf", "Hf", "C", "C", "C", "C", "C", "C", "C", "C", "C", "C", "Hf", "Hf", "Hf", "Hf", "Hf", "Hf", "Hf", "Hf", "Hf", "Hf", "C", "C", "C", "C", "C", "C", "C", "C", "C", "C", "Hf", "Hf", "Hf", "Hf", "Hf", "Hf", "Hf", "Hf", "Hf", "Hf", "C", "C", "C", "C", "C", "C", "C", "C", "C", "C", "Hf", "Hf", "Hf", "Hf", "Hf", "Hf", "Hf", "Hf", "Hf", "Hf", "Y", "Y", "Y", "Y", "Y", "Y", "Y", "Y", "Y", "Y", "Y", "Y", "Y", "Y", "Y", "Y", "Y", "Y", "Y", "Y", "Y", "Y", "Y", "Y", "Y", "Y", "Y", "Y", "Y", "Y", "Y", "Y", "Y", "Y", "Y", "Y"], "positions_angstrom": [[-4.911, -11.46, 5.5], [-4.911, -8.186, 5.5], [-4.911, -4.912, 5.5], [-4.911, -1.638, 5.5], [-8.185, -11.46, 5.5], [-1.637, -8.186, 5.5], [-1.637, -4.912, 5.5], [-1.637, -1.638, 5.5], [-4.911, -14.734, 5.5], [-8.185, -14.734, 5.5], [-6.548, -13.096, 5.581], [-6.548, -9.822, 5.581], [-6.548, -6.548, 5.581], [-6.548, -3.274, 5.581], [-3.274, -13.096, 5.581], [-3.274, -9.822, 5.581], [-3.274, -6.548, 5.581], [-3.274, -3.274, 5.581], [-6.548, -16.37, 5.581], [-3.274, -16.37, 5.581], [-6.548, -13.096, 7.819], [-6.548, -9.822, 7.819], [-6.548, -6.548, 7.819], [-6.548, -3.274, 7.819], [-3.274, -13.096, 7.819], [-3.274, -9.822, 7.819], [-3.274, -6.548, 7.819], [-3.274, -3.274, 7.819], [-3.274, 0.0, 7.819], [0.0, 0.0, 7.819], [-4.911, -11.459, 7.819], [-4.911, -8.185, 7.819], [-4.911, -4.911, 7.819], [-4.911, -1.637, 7.819], [-8.185, -11.459, 7.819], [-1.637, -8.185, 7.819], [-1.637, -4.911, 7.819], [-1.637, -1.637, 7.819], [-4.911, -14.733, 7.819], [-8.185, -14.733, 7.819], [-4.916, -11.458, 10.145], [-4.918, -8.187, 10.139], [-4.916, -4.916, 10.147], [-4.912, -1.639, 10.154], [-8.179, -11.457, 10.147], [-1.63, -8.187, 10.141], [-1.63, -4.916, 10.148], [-1.633, -1.641, 10.154], [-4.912, -14.734, 10.154], [-8.182, -14.733, 10.154], [-6.546, -13.092, 10.103], [-6.546, -9.82, 10.085], [-6.546, -6.547, 10.086], [-6.546, -3.275, 10.103], [-3.272, -13.097, 10.102], [-3.274, -9.822, 10.088], [-3.274, -6.544, 10.089], [-3.272, -3.27, 10.103], [-3.271, 0.004, 10.109], [0.003, -0.0, 10.108], [-6.546, -13.079, 12.587], [-6.547, -9.808, 12.644], [-6.547, -6.56, 12.649], [-6.546, -3.288, 12.594], [-3.272, -13.092, 12.507], [-3.273, -9.819, 12.488], [-3.273, -6.55, 12.487], [-3.272, -3.275, 12.507], [-6.545, -16.366, 12.546], [-3.271, -16.371, 12.548], [-4.892, -11.445, 12.324], [-4.887, -8.184, 12.315], [-4.892, -4.923, 12.326], [-4.9, -1.641, 12.337], [-8.196, -11.439, 12.32], [-8.204, -8.184, 12.308], [-1.648, -4.929, 12.322], [-1.636, -1.649, 12.336], [-4.902, -14.726, 12.336], [-8.183, -14.718, 12.336], [-9.866, -9.924, 14.955], [-6.568, -8.182, 15.012], [-9.863, -6.459, 14.955], [-9.861, -13.399, 14.954], [-6.572, -12.129, 14.995], [-9.848, -16.95, 14.984], [-13.121, -15.811, 14.984], [-9.844, -20.64, 15.005], [-13.131, -19.353, 14.957], [-11.09, -11.765, 17.902], [-7.811, -10.018, 17.862], [-11.075, -8.166, 17.9], [-11.112, -15.37, 17.9], [-7.839, -13.696, 17.875], [-11.112, -19.02, 17.878], [-7.833, -17.346, 17.902], [-7.812, -6.329, 17.865], [-14.358, -20.95, 17.904], [-9.969, -9.992, 20.738], [-6.695, -8.173, 20.738], [-9.969, -6.354, 20.738], [-9.969, -13.63, 20.738], [-6.695, -11.811, 20.738], [-9.969, -17.268, 20.738], [-13.243, -15.449, 20.738], [-9.969, -20.905, 20.738], [-13.243, -19.086, 20.738], [-11.06, -11.811, 23.58], [-7.786, -9.992, 23.58], [-11.06, -8.173, 23.58], [-11.06, -15.449, 23.58], [-7.786, -13.63, 23.58], [-11.06, -19.086, 23.58], [-7.786, -17.268, 23.58], [-7.786, -6.354, 23.58], [-14.334, -20.906, 23.58]]}, "structure_relaxed_by_DFT": {"cell_angstrom": [[-6.548, 0.0, 0.0], [-3.274, -16.37, 0.0], [0.0, 0.0, 29.08]], "elements": ["C", "C", "C", "C", "C", "C", "C", "C", "C", "C", "Hf", "Hf", "Hf", "Hf", "Hf", "Hf", "Hf", "Hf", "Hf", "Hf", "C", "C", "C", "C", "C", "C", "C", "C", "C", "C", "Hf", "Hf", "Hf", "Hf", "Hf", "Hf", "Hf", "Hf", "Hf", "Hf", "C", "C", "C", "C", "C", "C", "C", "C", "C", "C", "Hf", "Hf", "Hf", "Hf", "Hf", "Hf", "Hf", "Hf", "Hf", "Hf", "C", "C", "C", "C", "C", "C", "C", "C", "C", "C", "Hf", "Hf", "Hf", "Hf", "Hf", "Hf", "Hf", "Hf", "Hf", "Hf", "Y", "Y", "Y", "Y", "Y", "Y", "Y", "Y", "Y", "Y", "Y", "Y", "Y", "Y", "Y", "Y", "Y", "Y", "Y", "Y", "Y", "Y", "Y", "Y", "Y", "Y", "Y", "Y", "Y", "Y", "Y", "Y", "Y", "Y", "Y", "Y"], "positions_angstrom": [[-4.911, -11.46, 5.5], [-4.911, -8.186, 5.5], [-4.911, -4.912, 5.5], [-4.911, -1.638, 5.5], [-8.185, -11.46, 5.5], [-1.637, -8.186, 5.5], [-1.637, -4.912, 5.5], [-1.637, -1.638, 5.5], [-4.911, -14.734, 5.5], [-8.185, -14.734, 5.5], [-6.548, -13.096, 5.581], [-6.548, -9.822, 5.581], [-6.548, -6.548, 5.581], [-6.548, -3.274, 5.581], [-3.274, -13.096, 5.581], [-3.274, -9.822, 5.581], [-3.274, -6.548, 5.581], [-3.274, -3.274, 5.581], [-6.548, -16.37, 5.581], [-3.274, -16.37, 5.581], [-6.548, -13.096, 7.819], [-6.548, -9.822, 7.819], [-6.548, -6.548, 7.819], [-6.548, -3.274, 7.819], [-3.274, -13.096, 7.819], [-3.274, -9.822, 7.819], [-3.274, -6.548, 7.819], [-3.274, -3.274, 7.819], [-3.274, 0.0, 7.819], [0.0, 0.0, 7.819], [-4.911, -11.459, 7.819], [-4.911, -8.185, 7.819], [-4.911, -4.911, 7.819], [-4.911, -1.637, 7.819], [-8.185, -11.459, 7.819], [-1.637, -8.185, 7.819], [-1.637, -4.911, 7.819], [-1.637, -1.637, 7.819], [-4.911, -14.733, 7.819], [-8.185, -14.733, 7.819], [-4.917, -11.46, 10.14], [-4.918, -8.186, 10.128], [-4.917, -4.912, 10.14], [-4.913, -1.637, 10.151], [-8.178, -11.458, 10.145], [-1.631, -8.186, 10.134], [-1.63, -4.913, 10.145], [-1.633, -1.639, 10.151], [-4.913, -14.734, 10.15], [-8.181, -14.732, 10.151], [-6.547, -13.093, 10.1], [-6.547, -9.822, 10.086], [-6.547, -6.549, 10.087], [-6.547, -3.278, 10.1], [-3.272, -13.102, 10.106], [-3.275, -9.828, 10.092], [-3.275, -6.543, 10.092], [-3.272, -3.269, 10.106], [-3.272, 0.005, 10.108], [0.002, -0.006, 10.108], [-6.546, -13.084, 12.59], [-6.542, -9.808, 12.604], [-6.543, -6.566, 12.596], [-6.546, -3.287, 12.583], [-3.272, -13.094, 12.503], [-3.275, -9.821, 12.465], [-3.276, -6.551, 12.466], [-3.273, -3.278, 12.504], [-6.547, -16.368, 12.55], [-3.273, -16.374, 12.547], [-4.896, -11.445, 12.344], [-4.894, -8.187, 12.322], [-4.897, -4.928, 12.343], [-4.901, -1.645, 12.363], [-8.198, -11.437, 12.348], [-8.21, -8.186, 12.319], [-1.65, -4.937, 12.347], [-1.637, -1.651, 12.364], [-4.901, -14.726, 12.363], [-8.186, -14.721, 12.362], [-9.893, -9.917, 14.9], [-6.577, -8.166, 14.966], [-9.896, -6.448, 14.9], [-9.837, -13.414, 14.945], [-6.552, -12.118, 14.992], [-9.836, -16.945, 14.976], [-13.109, -15.768, 14.978], [-9.834, -20.56, 14.976], [-13.115, -19.314, 14.947], [-11.122, -11.771, 17.871], [-7.85, -10.021, 17.851], [-11.125, -8.186, 17.863], [-11.151, -15.369, 17.871], [-7.873, -13.709, 17.873], [-11.149, -19.004, 17.874], [-7.878, -17.347, 17.869], [-7.852, -6.321, 17.848], [-14.401, -20.95, 17.87], [-9.964, -9.994, 20.69], [-6.69, -8.175, 20.69], [-9.964, -6.356, 20.69], [-9.964, -13.632, 20.69], [-6.69, -11.813, 20.69], [-9.964, -17.27, 20.69], [-13.238, -15.451, 20.69], [-9.964, -20.908, 20.69], [-13.238, -19.089, 20.69], [-11.056, -11.813, 23.532], [-7.782, -9.994, 23.532], [-11.056, -8.175, 23.532], [-11.056, -15.451, 23.532], [-7.782, -13.632, 23.532], [-11.056, -19.089, 23.532], [-7.782, -17.27, 23.532], [-7.782, -6.356, 23.532], [-14.33, -20.908, 23.532]]}, "work_of_adhesion_is_capped": "The calculated work to part is larger than the metal's own work of cohesion, so the work of adhesion is the latter. The work to part is the interface's, and a margin of under about 0.1 J/m² doesn't settle which would break first.", "run_times": ["search of a film's placings with PET-MAD (116 atoms): 44 s on 16 vCPUs (Intel Xeon).", "r²SCAN+rVV10 relaxation of a slab, 5 runs (36 to 116 atoms): 23 to 1,012 s each on 16 vCPUs (AMD EPYC, Intel Xeon)."]}